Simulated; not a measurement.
{"formula": "SrAl2S4", "space_group": "Fddd", "property": "Seebeck coefficient against doping and temperature", "of": {"carriers": "electrons"}, "method": {"name": "Boltzmann equation at a constant relaxation time, on r²SCAN's bands with spin–orbit coupling", "program": "The DFT code and BoltzTraP2 26.3.1", "known_error": "In our only tests with gaps over 1 eV in r²SCAN, on three oxides and TiCoSb, whose gaps reach 2.2 eV, it fell short of all 14 measured coefficients, typically by a third. Our checks add no k-points between the lines that a note describes, so a value can occasionally be off by several times what they show, above all where many bands cross near an edge, as in a supercell."}, "notes": ["Each mass is that of one parabolic band with as many electrons and the same conductivity or Seebeck coefficient.", "The values without an axis are for grains of all orientations side by side.", "While one sign of carrier conducts, the coefficient depends on how the relaxation time changes with energy, and not on its length. The second set of values has scattering in proportion to the density of states, which in doped crystals missed measurements by more, nearly always falling short, and sometimes had the wrong sign.", "Doping only moves the Fermi level in the static crystal's bands, which is crude at 10²¹ per cm³. Phonon drag and polarons are left out, and whether the crystal can be so doped or so heated isn't calculated.", "The remaining notes are on the crystal's structure and ground state.", "The gap in r²SCAN is typically 20 to 30% too narrow, by our tests."], "structure": {"origin_choice": 2, "cell": {"a": 12.174, "b": 20.55, "c": 21.04}, "sites": [["Sr", "8a", 0.125, 0.125, 0.125], ["Sr", "8b", 0.125, 0.125, 0.625], ["Sr", "16g", 0.125, 0.125, 0.3736], ["Al", "32h", 0.084, 0.303, 0.2499], ["Al", "32h", 0.1219, 0.2627, 0.7504], ["S", "32h", 0.0007, 0, 0.9189], ["S", "32h", 0.0009, 0.2503, 0.6693], ["S", "32h", 0.0097, 0.3459, 0.4992], ["S", "32h", 0.014, 0.0747, 0.7507]], "relaxed_in": "r²SCAN", "starting_structure": "a calculated one from the Materials Project"}, "values": {"net_doping_per_cm3": [1e+18, 1e+19, 1e+20, 1e+21], "seebeck_coefficient_microvolt_per_K": {"300 K": [-477, -284, -128, -38], "600 K": [-597, -400, -218, -65], "900 K": [-656, -458, -266, -89]}, "seebeck_coefficient_with_scattering_by_density_of_states_microvolt_per_K": {"300 K": [-417, -224, -63, -2], "600 K": [-512, -315, -134, -12], "900 K": [-573, -376, -186, -30]}, "seebeck_coefficient_by_axis_microvolt_per_K": {"a": {"300 K": [-477, -283, -122, -44], "600 K": [-590, -394, -211, -69], "900 K": [-652, -454, -262, -91]}, "b": {"300 K": [-468, -274, -122, -31], "600 K": [-591, -395, -215, -59], "900 K": [-652, -454, -262, -85]}, "c": {"300 K": [-498, -306, -155, -34], "600 K": [-624, -427, -239, -64], "900 K": [-672, -474, -278, -89]}}, "conductivity_over_relaxation_time_1e18_per_ohm_m_s": {"300 K": [0.037, 0.36, 3.4, 28], "600 K": [0.033, 0.33, 3.2, 24], "900 K": [0.028, 0.28, 2.7, 20]}, "conductivity_over_relaxation_time_by_axis_1e18_per_ohm_m_s": {"a": {"300 K": [0.058, 0.57, 5.4, 40], "600 K": [0.05, 0.5, 4.8, 35], "900 K": [0.042, 0.42, 4.0, 29]}, "b": {"300 K": [0.036, 0.35, 3.0, 25], "600 K": [0.03, 0.3, 2.8, 21], "900 K": [0.025, 0.25, 2.4, 17]}, "c": {"300 K": [0.016, 0.16, 1.8, 20], "600 K": [0.018, 0.19, 1.9, 17], "900 K": [0.017, 0.17, 1.7, 14]}}, "fermi_level_above_the_conduction_band_bottom_eV": {"300 K": [-0.08, -0.01, 0.08, 0.27], "600 K": [-0.22, -0.1, 0.04, 0.25], "900 K": [-0.39, -0.21, -0.02, 0.23]}, "conductivity_mass_in_electron_masses": {"300 K": [0.77, 0.78, 0.83, 0.99], "600 K": [0.85, 0.86, 0.89, 1.2], "900 K": [1.0, 1.0, 1.0, 1.4]}, "seebeck_mass_in_electron_masses": {"300 K": [0.88, 0.89, 1.1, 1.3], "600 K": [1.1, 1.1, 1.2, 1.1], "900 K": [1.2, 1.2, 1.2, 1.0]}, "highest_power_factor_over_relaxation_time_1e10_W_per_m_K2_s": {"300 K": 7.8, "600 K": 19, "900 K": 25}, "doping_at_that_power_factor_per_cm3": {"300 K": 4e+20, "600 K": 3e+20, "900 K": 3e+20}, "seebeck_coefficient_at_that_power_factor_microvolt_per_K": {"300 K": -79, "600 K": -141, "900 K": -170}, "with_a_coefficient_of_at_least_100_microvolt_per_K": {"highest_power_factor_over_relaxation_time_1e10_W_per_m_K2_s": {"300 K": 6.9}, "doping_at_that_power_factor_per_cm3": {"300 K": 2e+20}, "seebeck_coefficient_at_that_power_factor_microvolt_per_K": {"300 K": -101}}, "gap_of_these_bands_eV": 4.16}, "ground_state": {"method": "r²SCAN", "program": "dft", "energy_above_hull_meV_per_atom": 0, "magnetic_order": "none"}, "notes_on_the_results": {"notes": ["The bands have a gap of 4.16 eV, against a gap of 4.16 eV without spin–orbit coupling.", "Within 0.3 eV of their bottom, the conduction bands have minima at Γ (one valley), at a point near k = (0, 0.37, 0) (2 valleys, 0.13 eV higher) and at Γ (one valley, 0.21 eV higher). Here k is in the reciprocal axes of the conventional cell. Valleys with a barrier of under 15 meV between them count as one. Where two bands cross, the interpolation can make the crossing look like a valley.", "The sums count the calculated bands' states within 1.2 eV of the band edges, with BoltzTraP2's limit on the Fermi function's argument (fd._FD_XMAX) set to 60. For the second set, our script finds the mean squared velocity at each energy in bins of 0.005 meV, on up to eight randomly shifted k-meshes.", "BoltzTraP2 interpolated the bands from 338 k-points that symmetry leaves distinct, and misses further points near the edges by about 3 meV. The crystal's lattice planes lie up to 10.5 Å apart, so each k-point near a band edge was put on a line of 16 across the zone, at right angles to those planes. As a check, the sums were repeated with lines of half as many, and with a Fourier series that is smoother from one line to the next, each time with other random shifts. That changes the given tables of Seebeck coefficients and conductivities by 2% or less, with a coefficient's size taken as at least 86 μV/K and at most 500.", "The highest power factor is sought among the dopings of 10¹⁷ to 10²¹ per cm³ that give the coefficient the carriers' own sign, and leave the Fermi level within 0.5 eV of the gap. At 300 K its coefficient is under 100 μV/K in size, so the carriers' own conduction of heat would leave a poor thermoelectric."]}, "run_times": {"this_property": ["r²SCAN+SOC single point with band energies, 3 runs (56 atoms, 2×2×2 k-mesh): from 2.0 min (bands at 12 k-points) to 8.1 min (bands at 61 k-points) on 16 vCPUs (Intel Xeon), summing to 16 min.", "r²SCAN+SOC single point with band energies, 3 runs (56 atoms, 2×2×2 k-mesh): from 6.9 min (bands at 86 k-points) to 13 min (bands at 85 k-points) on 16 vCPUs (Intel Xeon), summing to 31 min.", "BoltzTraP2, band interpolation and Boltzmann transport, 3 runs (56 atoms, 55 bands): from 25 s (178 irreducible k-points) to 31 s (338 irreducible k-points) on 4 vCPUs (AMD EPYC), summing to 87 s.", "BoltzTraP2, band interpolation and search for valleys (56 atoms, 55 bands, 88 irreducible k-points): 3 s on 4 vCPUs (AMD EPYC).", "Together these used 13 vCPU-hours."]}}